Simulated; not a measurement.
{"formula": "RbTaBr6", "space_group": "F-43m", "property": "Bader charges", "method": {"name": "r²SCAN+rVV10, with Bader's analysis of the density", "program": "our DFT code", "known_error": "In our tests on over 100 crystals, our DFT code's and VASP's mean charges of an element differed by 0.01 e in the median, and by about 0.3 e at most, in perchlorates, where our DFT code's match a calculation with all the electrons."}, "notes": ["A Bader charge is not an oxidation state: in a salt it's usually smaller, and in an alloy it also counts how the atoms share the space.", "Our own script averages the atoms' charges, and gives any maximum of the density on a bond between two like atoms of a non-metal or metalloid to those atoms.", "The values leave out spin–orbit coupling.", "The remaining notes are on the crystal's structure and ground state.", "The gap of a halide in r²SCAN+rVV10 is typically 25 to 35% too narrow, by our tests.", "With spin–orbit coupling a gap in r²SCAN+rVV10 is usually too narrow, so it needn't be nearer the real one than the gap without."], "values": {"mean_charges_e": {"Rb": 0.88, "Ta": 2.33, "Br": -0.53}, "mean_basin_volumes_Å3": {"Rb": 28.4, "Ta": 12.0, "Br": 37.3}}, "structure": {"cell": {"a": 10.421}, "sites": [["Rb", "4a", 0, 0, 0], ["Ta", "4c", 0.25, 0.25, 0.25], ["Br", "24g", 0.0084, 0.25, 0.25]], "relaxed_in": "r²SCAN+rVV10", "starting_structure": "a calculated one, made by putting other elements into a structure from the Materials Project or the Crystallography Open Database and relaxing it with the learned potential PET-OMat"}, "ground_state": {"method": "r²SCAN+rVV10", "program": "our DFT code", "energy_above_hull_meV_per_atom": 27, "magnetic_order": "none"}, "notes_on_the_results": {"notes": ["The basins leave out 7% of the cell, where the density is under 0.001 electrons per bohr³.", "The remaining notes are on the crystal's structure and ground state.", "The crystal lies 27 meV per atom above another structure of this formula, one from OQMD in space group C2/c."]}, "run_times": {"this_property": ["Our DFT code, r²SCAN+rVV10 single point with Bader charges (8 atoms, 5×5×5 k-mesh): 28 s on 4 vCPUs (Intel Xeon)."]}}